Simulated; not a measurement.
{"formula": "Ba3P14", "space_group": "P2_1/c", "property": "band gap", "method": {"name": "HSE06, without phonons or spin–orbit coupling, but for the values that name the coupling", "program": "dft", "known_error": "In our tests on 150 semiconductors to which it gave 1 to 4 eV, HSE06 missed the measured gap by 0.3 eV on average, and was up to about 1 eV too narrow in ionic ones."}, "notes": ["HSE06's band edges were sought on its k-mesh, at points where the ground state's bands lie at or near their edges, and where its own levels pointed to a narrower gap. So a place that symmetry doesn't fix is usually taken from those bands, and is only rough.", "Coordinates of k are in the reciprocal axes of the conventional cell."], "values": {"band_gap_eV": 2.45, "gap_type": "indirect", "valence_top_at": "near k = (0.5, 0, −0.33)", "conduction_bottom_at": "near k = (0, 0, 0.33)", "least_direct_gap_eV": 2.56, "least_direct_gap_at": "near k = (0.46, 0.14, −0.59)", "band_gap_with_spin_orbit_eV": 2.45}, "structure": {"cell": {"a": 6.563, "b": 13.136, "c": 12.097, "beta": 122.28}, "sites": [["Ba", "2a", 0, 0, 0], ["Ba", "4e", 0.1783, 0.1518, 0.3841], ["P", "4e", 0.0534, 0.1512, 0.6494], ["P", "4e", 0.263, 0.2247, 0.1431], ["P", "4e", 0.2807, 0.011, 0.686], ["P", "4e", 0.296, 0.0864, 0.8557], ["P", "4e", 0.3732, 0.7141, 0.7258], ["P", "4e", 0.3884, 0.6815, 0.5525], ["P", "4e", 0.4083, 0.5632, 0.8142]], "relaxed_in": "r²SCAN", "starting_structure": "a measured one from the Crystallography Open Database"}, "ground_state": {"method": "r²SCAN", "program": "dft", "energy_above_hull_meV_per_atom": 0, "band_gap_eV": 2.0, "magnetic_order": "none"}, "notes_on_the_results": {"notes": ["Spin–orbit coupling doesn't change the gap in r²SCAN on this structure, and so is taken not to change HSE06's."]}, "run_times": {"this_property": ["HSE06 single point with band energies (34 atoms, 8 k-points, bands at 6 k-points): 43 s on 32 vCPUs (AMD EPYC).", "r²SCAN+SOC single point with band energies (34 atoms, 12 k-points, with a search for the band edges over many further k-points): 49 s on 16 vCPUs (AMD EPYC).", "Together these used 36 vCPU-minutes.", "Of these, the runs added for a study of the band edges with spin–orbit coupling (methods run: r²SCAN+SOC) used 13 vCPU-minutes.", "A calculation may also rest on runs that weren't added for it."]}}